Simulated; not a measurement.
{"formula": "MgI2", "space_group": "P-3m1", "property": "relaxed structure and ground state", "method": {"name": "r²SCAN", "program": "VASP 6.6.1", "in_general": "The crystal is relaxed with density functional theory in VASP, a plane-wave PAW code, using r²SCAN, a meta-GGA functional, with spin. DFT starts from a learned potential's guess (PET-MAD or PET-OMat) where that lies near the starting structure, and from the starting structure too where the guess goes far. A few collinear magnetic orders are tried wherever a moment survives, and the relaxation keeps the starting symmetry unless such an order lowers it. All this is at 0 K, for perfectly ordered crystals, without zero-point energy, spin–orbit coupling, a Hubbard U or long-range dispersion forces. VASP gives the energies, forces and stresses, and our own optimiser moves the atoms and the cell, with the stress corrected for the finite cutoff.", "caveats": ["Spin–orbit coupling, which is left out, may narrow this gap. In our tests on 207 iodides, pooled over methods from PBE and r²SCAN to hybrids and G₀W₀, it took 0.2 eV off the gap in the median, and up to 0.5."]}, "structure": {"cell": {"a": 4.181, "c": 7.172}, "sites": [["Mg", "1a", 0, 0, 0], ["I", "2d", "1/3", "2/3", 0.232]], "relaxed_in": "r²SCAN", "starting_structure": "a measured one from the Crystallography Open Database", "before_relaxation": {"space_group": "P-3m1", "cell": {"a": 4.154, "c": 6.862}, "sites": [["Mg", "1a", 0, 0, 0], ["I", "2d", "1/3", "2/3", 0.2424]]}}, "values": {"volume_Å3_per_atom": 36.2, "density_g_per_cm3": 4.25, "formation_energy_eV_per_atom": -1.226, "cohesive_energy_eV_per_atom": 2.63, "band_gap_eV": 4.2, "least_direct_gap_eV": 4.53, "magnetic_order": "none"}, "measured": ["Measured at 150 K: a = 4.154 Å and c = 6.862 Å (Brogan et al., Acta Crystallographica C, 2003; COD 2013551). The relaxed volume is 5.9% larger. In the measured cell, the relaxed fractional coordinates put every atom within 0.08 Å of its measured place."], "notes_on_the_results": {"notes": ["Relaxed MgI₂: space group P-3m1, 3 atoms in the primitive cell, 36.20 Å³ per atom, 4.25 g/cm³", "Neighbours: Mg has 6 I at 2.93 Å [MgI₆ octahedron]. I has 3 Mg at 2.93 Å.", "The strongest bonds, judged by their lengths, form layers, and the shortest contact between those is I–I at 4.54 Å.", "Formation energy: −1.226 eV per atom, from hcp Mg (space group P6_3/mmc) and solid I₂ (space group Cmce).", "Cohesive energy: 2.63 eV per atom, from free atoms. The elements' own are Mg 1.71, I 1.25. These all leave out spin–orbit coupling, which usually lowers a free atom's energy more than a bound one's, and so would probably lower the crystal's cohesive energy by up to about 0.21 eV per atom.", "Magnetism: no moments survive from a start with parallel spins.", "Band gap (r²SCAN): 4.20 eV, indirect, from Γ to a point near k = (0, 0.48, 0.32). The least direct gap is 4.53 eV, at Γ. Spin–orbit coupling, which is left out, may narrow this gap. In our tests on 207 iodides, pooled over methods from PBE and r²SCAN to hybrids and G₀W₀, it took 0.2 eV off the gap in the median, and up to 0.5. Here k is in the reciprocal axes of the conventional cell."]}, "run_times": {"this_calculation": ["VASP, r²SCAN single point (3 atoms, 75 k-points, spin-polarised, light settings): 22 s on 4 vCPUs (Intel Xeon).", "The learned potential PET-OMat, finite-difference Hessian to precondition DFT's relaxation, 2 runs (3 atoms): 7 to 9 s each on 4 vCPUs (AMD EPYC).", "VASP, r²SCAN relaxation, 2 runs (3 atoms, 3 steps): 50 s (75 k-points) and 92 s (240 k-points) on 4 vCPUs (Intel Xeon).", "VASP, r²SCAN single point with band energies (3 atoms, 144 k-points, bands at 101 k-points): 77 s on 4 vCPUs (Intel Xeon).", "Together these used 17 vCPU-minutes."]}}